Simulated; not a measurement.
{"formula": "Pb4TeSe3", "space_group": "Cmmm", "property": "spin–orbit splittings at the band edges", "method": {"name": "r²SCAN with spin–orbit coupling", "program": "dft", "known_error": "In our tests on 11 semiconductors with no atom heavier than tellurium, r²SCAN's split-off energies were typically 5% under the measured ones (in Carrier and Wei, arXiv:cond-mat/0403409), while its gaps are usually too narrow, and its spin splittings have had only one test against measurement (Sakano et al., arXiv:1205.3005)."}, "notes": ["The bands, and so the gap, were made self-consistent with spin–orbit coupling, with no atom moved.", "The remaining notes are on the crystal's structure and ground state.", "Without spin–orbit coupling, the gap in r²SCAN+rVV10 of a compound of Pb, Bi or Po can be far wider than the real one, as it is in PbTe and Bi₂Te₃.", "With spin–orbit coupling a gap in r²SCAN+rVV10 is usually too narrow, so it needn't be nearer the real one than the gap without."], "structure": {"cell": {"a": 8.807, "b": 12.462, "c": 4.407}, "sites": [["Pb", "4g", 0.2392, 0, 0], ["Pb", "4j", 0, 0.2448, 0.5], ["Te", "2c", 0.5, 0, 0.5], ["Se", "2d", 0, 0, 0.5], ["Se", "4e", 0.25, 0.25, 0]], "relaxed_in": "r²SCAN+rVV10", "starting_structure": "a calculated one from the Alexandria database"}, "values": {"r²SCAN_gap_without_the_coupling_eV": 0.47, "r²SCAN_gap_with_the_coupling_eV": 0.0}, "ground_state": {"method": "r²SCAN+rVV10", "program": "dft", "energy_above_hull_meV_per_atom": 14, "magnetic_order": "none"}, "notes_on_the_results": {"notes": ["With the coupling any gap is under 0.05 eV in this functional, so there are no band edges to tell of."]}, "run_times": {"this_property": ["r²SCAN single point, 2 runs (8 atoms): 5 s (45 k-points) and 6 s (144 k-points) on 4 vCPUs (AMD EPYC).", "r²SCAN single point with band energies, 2 runs (8 atoms, 96 k-points): 7 s (bands at 8 k-points) and 15 s (bands at 88 k-points) on 4 vCPUs (AMD EPYC).", "r²SCAN+SOC single point with band energies (8 atoms, 54 k-points, with a search for the band edges over many further k-points): 19 s on 16 vCPUs (Intel Xeon).", "Together these used 7.3 vCPU-minutes."]}}